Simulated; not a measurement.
{"formula": "ErFe4Ge2", "space_group": "Pnnm", "property": "Bader charges", "method": {"name": "r²SCAN, with Bader's analysis of the density", "program": "our DFT code", "known_error": "In our tests on ten compounds of lanthanides with 4f in the core, our DFT code's charge on the lanthanide was 0.03 to 0.08 e higher than VASP's, and no other element's differed by more."}, "notes": ["Sites are numbered by element in the order of the structure's list, and are given only where an element's atoms differ by 0.05 e or more.", "A Bader charge is not an oxidation state: in a salt it's usually smaller, and in an alloy it also counts how the atoms share the space.", "Our own script averages the atoms' charges, and gives any maximum of the density on a bond between two like atoms of a non-metal or metalloid to those atoms.", "Electrons between the atoms, as in an electride, count as an atom's unless the density has a maximum there.", "The remaining notes are on the crystal's structure and ground state.", "Er is calculated as trivalent, with its 4f electrons held in the core, so their moment and levels are left out. Its PAW file is pslibrary's, regenerated with an added f projector that was set by agreement with VASP.", "r²SCAN puts the magnetic metals Cr, Fe and Co too low in energy beside many of their compounds, so one that has been made can seem unstable, most of all where that element is among its competing phases.", "r²SCAN can give a metal moments that are too large, or that the real one lacks, and can choose the wrong order."], "values": {"mean_charges_e": {"Er": 1.59, "Fe": 0.03, "Ge": -0.86}, "charges_of_unlike_sites_e": {"Fe1": 0.1, "Fe2": -0.03}, "mean_basin_volumes_Å3": {"Er": 15.3, "Fe": 12.9, "Ge": 18.4}}, "structure": {"cell": {"a": 6.663, "b": 7.686, "c": 4.054}, "sites": [["Er", "2a", 0, 0, 0], ["Fe", "4g", 0.1419, 0.3768, 0], ["Fe", "4g", 0.44, 0.1468, 0], ["Ge", "4g", 0.2528, 0.6843, 0]], "relaxed_in": "r²SCAN", "starting_structure": "a calculated one from the Materials Project"}, "ground_state": {"method": "r²SCAN", "program": "our DFT code", "energy_above_hull_meV_per_atom": 34, "magnetic_order_without_4f_moments": "ferromagnetic"}, "run_times": {"this_property": ["Our DFT code, r²SCAN single point with Bader charges (14 atoms, 448 k-points, spin-polarised): 81 s on 16 vCPUs (AMD EPYC)."]}}